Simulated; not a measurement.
{"formula": "C13H14OS", "space_group": "P-1", "property": "spin–orbit splittings at the band edges", "method": {"name": "r²SCAN with spin–orbit coupling", "program": "dft", "known_error": "In our tests on 11 semiconductors with no atom heavier than tellurium, r²SCAN's split-off energies were typically 5% under the measured ones (in Carrier and Wei, arXiv:cond-mat/0403409), while its gaps are usually too narrow, and its spin splittings have had only one test against measurement (Sakano et al., arXiv:1205.3005)."}, "notes": ["The bands, and so the gap, were made self-consistent with spin–orbit coupling, with no atom moved.", "The crystal has an inversion, which with time reversal keeps every level twofold, so no band's spins are split.", "Coordinates of k are in the reciprocal axes of the conventional cell.", "The remaining notes are on the crystal's structure and ground state.", "In a crystal of molecules, the gap in r²SCAN+rVV10 was typically 35 to 45% narrower than by G₀W₀ in our tests."], "structure": {"cell": {"a": 7.49, "b": 8.437, "c": 9.747, "alpha": 81.83, "beta": 75.76, "gamma": 62.47}, "sites": [["C", "2i", 0.0373, 0.2527, 0.4122], ["C", "2i", 0.0585, 0.6674, 0.4422], ["C", "2i", 0.1071, 0.7961, 0.3319], ["C", "2i", 0.194, 0.7196, 0.1845], ["C", "2i", 0.2076, 0.0109, 0.0895], ["C", "2i", 0.2341, 0.8452, 0.0729], ["C", "2i", 0.2334, 0.2857, 0.9835], ["C", "2i", 0.2568, 0.1131, 0.9701], ["C", "2i", 0.2804, 0.3822, 0.8658], ["C", "2i", 0.331, 0.0385, 0.8343], ["C", "2i", 0.3549, 0.8613, 0.8205], ["C", "2i", 0.3531, 0.3085, 0.7315], ["C", "2i", 0.3784, 0.139, 0.7158], ["H", "2i", 0.0335, 0.0785, 0.6691], ["H", "2i", 0.0465, 0.3689, 0.5912], ["H", "2i", 0.0765, 0.3447, 0.3348], ["H", "2i", 0.0691, 0.7784, 0.6249], ["H", "2i", 0.0875, 0.6808, 0.155], ["H", "2i", 0.1792, 0.1294, 0.4154], ["H", "2i", 0.1507, 0.0656, 0.1938], ["H", "2i", 0.1993, 0.543, 0.446], ["H", "2i", 0.1774, 0.3416, 0.0879], ["H", "2i", 0.2167, 0.8295, 0.3625], ["H", "2i", 0.263, 0.5152, 0.8762], ["H", "2i", 0.3375, 0.5958, 0.1839], ["H", "2i", 0.39, 0.3857, 0.64], ["H", "2i", 0.4335, 0.0819, 0.612], ["O", "2i", 0.3067, 0.7737, 0.9415], ["S", "2i", 0.4345, 0.7529, 0.672]], "relaxed_in": "r²SCAN+rVV10", "starting_structure": "a measured one from the Crystallography Open Database"}, "values": {"r²SCAN_gap_without_the_coupling_eV": 2.26, "r²SCAN_gap_with_the_coupling_eV": 2.26, "valence_top_at": "zone-boundary point k = (0.5, 0, 0)", "conduction_bottom_at": "zone-boundary point k = (0.5, 0.5, 0)", "valence_spin_splitting_meV": 0, "valence_spin_splitting_coefficient_α_eV_Å": 0, "conduction_spin_splitting_meV": 0, "conduction_spin_splitting_coefficient_α_eV_Å": 0}, "ground_state": {"method": "r²SCAN+rVV10", "program": "dft", "energy_above_hull_meV_per_atom": 139, "magnetic_order": "none"}, "notes_on_the_results": {"notes": ["Without the coupling, neither edge is a threefold level that lies clear of the other bands, so no split-off energy is given.", "The remaining notes are on the crystal's structure and ground state.", "Its volume ends 8% smaller than in the measured structure from which it began. The calculation leaves out thermal and zero-point expansion."]}, "run_times": {"this_property": ["r²SCAN single point, 2 runs (58 atoms): 7 s (18 k-points) and 14 s (80 k-points) on 16 vCPUs (AMD EPYC).", "r²SCAN single point with band energies, 3 runs (58 atoms, 18 k-points): from 8 s (bands at 15 k-points) to 22 s (bands at 94 k-points) on 16 vCPUs (AMD EPYC), summing to 43 s.", "r²SCAN+SOC single point with band energies (58 atoms, 18 k-points, with a search for the band edges over many further k-points): 15 s on 16 vCPUs (AMD EPYC).", "Together these used 21 vCPU-minutes."]}}